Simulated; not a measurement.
{"material": "amorphous LuPO₄ on 4H-SiC", "family": "amorphous insulators on GaN and silicon carbide", "design": {"channel": "4H-SiC", "host": "Lu", "guest": "P", "share": 0.5, "nitrogen": 0}, "what": "one cell of amorphous LuPO₄", "formula": "Lu18O72P18", "method": "Quenched from the melt with the learned potential PET-MAD, which also gave the vibrations, and relaxed with its cell in r²SCAN (our DFT code). The gap with vibrations is from one snapshot, so its difference from the gap at rest is noisy. A gap is at Γ. It passes over one filled level for every 20 anions, and up to as many empty ones that are spread over fewer than ten atoms. The optical permittivity is from r²SCAN in VASP.", "check_against_measurements": {"summary": "Barriers for holes were compared with 18 photoemission values from three groups, mostly of simple oxides on GaN. A change of insulator within one group's values was 0.63 eV off, against 1.03 eV for predicting no change, but among the metal oxides alone it was hardly better than predicting no change. Barriers for electrons failed the same check (1.6 eV off, no better than no change), and oxynitrides, the interface's own dipole and the other properties are unchecked.", "properties": {"barrier for holes": {"bar": "missed, with an error in a change of 0.63 eV, where 0.5 was allowed and predicting no change gives 1.03", "least_change_taken_as_resolved": "0.65 eV"}}, "failed": {"barrier for electrons": "an error in a change of 1.63 eV, against a bar of 0.50 and 1.60 for predicting no change"}}, "known_limit": "Against 12 measured cases on GaN and SiC, ten of this method's conduction edges were within about 0.8 eV, as often high as low. MgO's was about 3 eV too low, and that of an oxide of Al and Ti 1.5 eV too high. So a change in the barrier for electrons between insulators was no better than predicting none.", "caveats": ["By our own rule, a cell is partly crystallised if its cations' strongest Bragg peak is over half a perfect crystal's. Glassy ones have 0.15 to 0.4 of it, and some lie between.", "The hybrid's gaps of these glasses can miss those of real films by about 2 eV either way. Silica's is 9.9 eV against a measured 8.9 (Afanas'ev and Stesmans, 2000), and MgO's barriers on GaN are 2.3 eV for holes and 0.1 for electrons, against a measured 1.2 and 2.8 (Supardan and colleagues, 2019)."], "quench_ps": 15.0, "partly_crystallised": false, "density_g_cm3": 5.306, "optical_permittivity_zz": 2.691, "gap_ev": {"r2scan": 5.387, "hse06": 6.556, "dielectric_dependent_pbe0": 8.507, "dielectric_dependent_pbe0_with_vibrations": 8.274}, "cations": {"Lu": {"anions_around": 6.611, "median_bond_angstrom": 2.27}, "P": {"anions_around": 4.0, "median_bond_angstrom": 1.534}}, "largest_force_left_ev_angstrom": 0.029, "structure_from_learned_potential": {"lattice_angstrom": [[11.527, 0.0, 0.0], [0.0, 11.527, 0.0], [0.0, 0.0, 11.527]], "sites_fractional": [["P", 0.7199, 0.2697, 0.3892], ["O", 0.7687, 0.0497, 0.5675], ["O", 0.6586, 0.9495, 0.7233], ["P", 0.0538, 0.7504, 0.5444], ["Lu", 0.2621, 0.4924, 0.7558], ["P", 0.0894, 0.6968, 0.9187], ["O", 0.0646, 0.3349, 0.0276], ["P", 0.3396, 0.3271, 0.383], ["Lu", 0.308, 0.6096, 0.4539], ["O", 0.0686, 0.0673, 0.3408], ["Lu", 0.9034, 0.605, 0.1567], ["O", 0.3873, 0.2554, 0.2775], ["O", 0.677, 0.2982, 0.5112], ["Lu", 0.1811, 0.1744, 0.0238], ["Lu", 0.9778, 0.4667, 0.881], ["Lu", 0.3071, 0.9197, 0.6105], ["P", 0.8914, 0.5707, 0.6007], ["O", 0.136, 0.9862, 0.6066], ["Lu", 0.523, 0.4087, 0.5825], ["O", 0.7637, 0.5948, 0.301], ["O", 0.8986, 0.6008, 0.7294], ["O", 0.5667, 0.715, 0.9782], ["O", 0.6254, 0.4568, 0.1913], ["P", 0.1323, 0.0229, 0.2323], ["O", 0.5409, 0.5989, 0.5941], ["O", 0.309, 0.4989, 0.9595], ["Lu", 0.0526, 0.9587, 0.7626], ["O", 0.2079, 0.2171, 0.6637], ["O", 0.1831, 0.7431, 0.5621], ["O", 0.603, 0.7743, 0.2708], ["O", 0.7584, 0.68, 0.0782], ["O", 0.2155, 0.289, 0.4051], ["O", 0.0089, 0.4552, 0.2083], ["O", 0.333, 0.4965, 0.5936], ["P", 0.6402, 0.1044, 0.0705], ["O", 0.8647, 0.9624, 0.7427], ["O", 0.8251, 0.1928, 0.3941], ["O", 0.6333, 0.3698, 0.723], ["O", 0.9284, 0.2516, 0.1736], ["Lu", 0.6832, 0.38, 0.897], ["O", 0.0292, 0.8035, 0.8699], ["O", 0.1618, 0.8893, 0.2605], ["O", 0.4155, 0.6212, 0.7854], ["O", 0.1214, 0.6057, 0.822], ["P", 0.0988, 0.237, 0.7351], ["O", 0.9919, 0.2154, 0.6579], ["O", 0.0316, 0.8093, 0.4213], ["O", 0.9997, 0.7511, 0.2185], ["O", 0.0475, 0.0366, 0.1306], ["Lu", 0.8846, 0.0898, 0.2508], ["O", 0.6206, 0.0259, 0.9677], ["O", 0.9774, 0.8106, 0.6305], ["Lu", 0.7859, 0.778, 0.7041], ["O", 0.4125, 0.7034, 0.1754], ["O", 0.5049, 0.4093, 0.9884], ["P", 0.0958, 0.7757, 0.3013], ["O", 0.4169, 0.9808, 0.7722], ["O", 0.873, 0.4308, 0.0501], ["O", 0.4449, 0.7164, 0.3905], ["O", 0.2288, 0.8925, 0.7944], ["O", 0.7449, 0.7796, 0.8867], ["O", 0.008, 0.6201, 0.5347], ["Lu", 0.6383, 0.6906, 0.4344], ["O", 0.7907, 0.6445, 0.5553], ["O", 0.4227, 0.9001, 0.2685], ["O", 0.1067, 0.3649, 0.7814], ["O", 0.326, 0.04, 0.4701], ["O", 0.8089, 0.9615, 0.3704], ["P", 0.9696, 0.3641, 0.1209], ["P", 0.6858, 0.4874, 0.3029], ["P", 0.483, 0.6792, 0.6851], ["P", 0.3802, 0.3855, 0.9464], ["O", 0.6217, 0.2349, 0.3096], ["O", 0.7461, 0.066, 0.1383], ["Lu", 0.4511, 0.0714, 0.3314], ["P", 0.7187, 0.9662, 0.4643], ["O", 0.8487, 0.3612, 0.8217], ["Lu", 0.5184, 0.3043, 0.154], ["O", 0.0929, 0.1496, 0.8405], ["Lu", 0.1702, 0.1343, 0.499], ["O", 0.282, 0.0447, 0.9422], ["O", 0.4206, 0.2904, 0.4832], ["O", 0.5292, 0.1095, 0.1475], ["Lu", 0.5697, 0.8826, 0.8742], ["O", 0.6014, 0.0136, 0.4307], ["O", 0.5858, 0.7474, 0.7338], ["Lu", 0.8063, 0.2985, 0.6584], ["O", 0.7085, 0.846, 0.5233], ["O", 0.3734, 0.3535, 0.8184], ["O", 0.1965, 0.7234, 0.9907], ["O", 0.243, 0.0841, 0.199], ["O", 0.8888, 0.4457, 0.57], ["O", 0.334, 0.289, 0.0279], ["O", 0.3482, 0.4567, 0.3538], ["P", 0.4702, 0.7775, 0.2691], ["O", 0.9986, 0.6262, 0.9913], ["O", 0.6534, 0.2336, 0.0297], ["O", 0.7729, 0.3868, 0.3357], ["P", 0.6958, 0.679, 0.9641], ["P", 0.3261, 0.9481, 0.8661], ["Lu", 0.3773, 0.6756, 0.9995], ["O", 0.7069, 0.5633, 0.9018], ["O", 0.4005, 0.7571, 0.6157], ["O", 0.3909, 0.8566, 0.9403], ["O", 0.6018, 0.5023, 0.4052], ["O", 0.7487, 0.1491, 0.7585], ["O", 0.1825, 0.6835, 0.3262], ["P", 0.7579, 0.0325, 0.7051]]}, "structure_after_r2scan": {"lattice_angstrom": [[11.115, 0.261, 0.193], [0.261, 11.729, 0.326], [0.193, 0.326, 11.683]], "sites_fractional": [["P", 0.7829, 0.2731, 0.3966], ["O", 0.7452, 0.0475, 0.5499], ["O", 0.6399, 0.9443, 0.7129], ["P", 0.0467, 0.7339, 0.5343], ["Lu", 0.2699, 0.4872, 0.7706], ["P", 0.0757, 0.6909, 0.9008], ["O", 0.0746, 0.3627, 0.0008], ["P", 0.3525, 0.3186, 0.4012], ["Lu", 0.3095, 0.6015, 0.4598], ["O", 0.0614, 0.0465, 0.3407], ["Lu", 0.9065, 0.6075, 0.151], ["O", 0.4125, 0.2544, 0.2959], ["O", 0.7033, 0.2845, 0.5026], ["Lu", 0.158, 0.183, 0.032], ["Lu", 0.9531, 0.4668, 0.8747], ["Lu", 0.314, 0.9871, 0.6341], ["P", 0.8802, 0.5634, 0.5969], ["O", 0.1243, 0.9904, 0.6097], ["Lu", 0.5193, 0.4186, 0.5716], ["O", 0.7744, 0.6017, 0.3047], ["O", 0.8908, 0.5903, 0.7225], ["O", 0.5572, 0.7017, 0.9648], ["O", 0.6429, 0.4514, 0.2227], ["P", 0.1342, 0.0096, 0.2344], ["O", 0.4967, 0.6316, 0.5781], ["O", 0.3024, 0.5023, 0.9751], ["Lu", 0.0396, 0.9667, 0.7655], ["O", 0.2209, 0.1866, 0.6724], ["O", 0.1773, 0.7123, 0.5566], ["O", 0.6008, 0.771, 0.2597], ["O", 0.7455, 0.664, 0.0739], ["O", 0.2221, 0.2862, 0.4179], ["O", 0.0343, 0.4614, 0.1928], ["O", 0.3336, 0.4819, 0.606], ["P", 0.6516, 0.0978, 0.0643], ["O", 0.8521, 0.9596, 0.7213], ["O", 0.9023, 0.2076, 0.4116], ["O", 0.6307, 0.3814, 0.708], ["O", 0.9898, 0.2517, 0.1612], ["Lu", 0.6472, 0.3793, 0.8849], ["O", 0.0188, 0.7966, 0.8399], ["O", 0.1667, 0.8763, 0.2538], ["O", 0.3894, 0.641, 0.7775], ["O", 0.1146, 0.5962, 0.8164], ["P", 0.108, 0.2304, 0.7378], ["O", 0.0015, 0.2146, 0.6567], ["O", 0.0299, 0.7967, 0.4108], ["O", 0.0041, 0.7456, 0.2102], ["O", 0.0513, 0.0309, 0.1325], ["Lu", 0.8858, 0.1047, 0.2443], ["O", 0.6173, 0.0125, 0.98], ["O", 0.9646, 0.7981, 0.6133], ["Lu", 0.7797, 0.774, 0.6939], ["O", 0.4098, 0.7022, 0.1678], ["O", 0.4982, 0.4107, 0.0383], ["P", 0.0988, 0.7638, 0.2939], ["O", 0.4219, 0.0077, 0.8014], ["O", 0.8732, 0.4305, 0.064], ["O", 0.4335, 0.7177, 0.3797], ["O", 0.2215, 0.9343, 0.8151], ["O", 0.7451, 0.7654, 0.8794], ["O", 0.9944, 0.6101, 0.5224], ["Lu", 0.6287, 0.6997, 0.4312], ["O", 0.7715, 0.6388, 0.5584], ["O", 0.4114, 0.8957, 0.2484], ["O", 0.1139, 0.3574, 0.7687], ["O", 0.3036, 0.0561, 0.4639], ["O", 0.7926, 0.9821, 0.3553], ["P", 0.9926, 0.3762, 0.1115], ["P", 0.7079, 0.4914, 0.322], ["P", 0.463, 0.707, 0.6823], ["P", 0.3783, 0.3887, 0.9804], ["O", 0.7215, 0.226, 0.2936], ["O", 0.7787, 0.0712, 0.105], ["Lu", 0.4201, 0.0574, 0.3165], ["P", 0.7006, 0.9689, 0.4515], ["O", 0.8312, 0.3475, 0.8335], ["Lu", 0.5617, 0.2965, 0.1807], ["O", 0.0833, 0.1535, 0.8497], ["Lu", 0.1264, 0.1407, 0.492], ["O", 0.2822, 0.0558, 0.9731], ["O", 0.4334, 0.2815, 0.5015], ["O", 0.5587, 0.106, 0.1674], ["Lu", 0.5682, 0.8813, 0.8785], ["O", 0.5732, 0.0071, 0.4248], ["O", 0.5829, 0.7379, 0.7306], ["Lu", 0.8065, 0.2958, 0.6681], ["O", 0.7059, 0.8465, 0.5081], ["O", 0.4121, 0.3683, 0.8532], ["O", 0.1784, 0.7197, 0.9745], ["O", 0.2454, 0.0771, 0.2104], ["O", 0.8823, 0.4403, 0.5737], ["O", 0.3156, 0.2894, 0.0417], ["O", 0.364, 0.4479, 0.3734], ["P", 0.463, 0.7744, 0.2561], ["O", 0.9767, 0.6283, 0.9745], ["O", 0.6443, 0.2253, 0.0141], ["O", 0.8134, 0.4007, 0.3532], ["P", 0.6927, 0.665, 0.9576], ["P", 0.3227, 0.9689, 0.8895], ["Lu", 0.3645, 0.677, 0.9985], ["O", 0.7124, 0.55, 0.9025], ["O", 0.3943, 0.8152, 0.6376], ["O", 0.3829, 0.8612, 0.9509], ["O", 0.6213, 0.5075, 0.4259], ["O", 0.724, 0.1417, 0.7357], ["O", 0.1882, 0.6687, 0.32], ["P", 0.7375, 0.0282, 0.6856]]}, "run_times": ["r²SCAN and HSE06 on the channel's crystal in our DFT code (8 atoms): 8 s on 16 vCPUs (Intel Xeon).", "melt, quench and vibrations of the glass with PET-MAD, 6 runs (108 atoms): 1,271 to 2,222 s each on 4 vCPUs (AMD EPYC, Intel Xeon).", "r²SCAN relaxation of the glass in our DFT code, 6 runs (108 atoms): 441 to 1,152 s each on 16 vCPUs (AMD EPYC, Intel Xeon).", "levels of the glass in our DFT code, once with HSE06 and twice with dielectric-dependent PBE0, 6 runs (108 atoms): 359 to 1,493 s each on 16 vCPUs (AMD EPYC, Intel Xeon).", "melt and quench of the insulator on the channel with PET-MAD, 10 runs (276 atoms): 870 to 1,468 s each on 16 vCPUs (AMD EPYC, Intel Xeon).", "r²SCAN relaxation of the stack in our DFT code, 10 runs (372 atoms): 247 to 633 s each on 16 vCPUs (AMD EPYC, Intel Xeon)."]}